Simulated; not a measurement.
{"formula": "Sc5NbZn4", "space_group": "P4/mmm", "property": "Bader charges", "method": {"name": "r²SCAN, with Bader's analysis of the density", "program": "our DFT code", "known_error": "In our tests on over 100 crystals, our DFT code's and VASP's mean charges of an element differed by 0.01 e in the median, and by about 0.3 e at most, in perchlorates, where our DFT code's match a calculation with all the electrons."}, "notes": ["Sites are numbered by element in the order of the structure's list, and are given only where an element's atoms differ by 0.05 e or more.", "A Bader charge is not an oxidation state: in a salt it's usually smaller, and in an alloy it also counts how the atoms share the space.", "Our own script averages the atoms' charges, and gives any maximum of the density on a bond between two like atoms of a non-metal or metalloid to those atoms.", "Electrons between the atoms, as in an electride, count as an atom's unless the density has a maximum there."], "structure": {"cell": {"a": 3.253, "c": 17.847}, "sites": [["Sc", "1a", 0, 0, 0], ["Sc", "2g", 0, 0, 0.1916], ["Sc", "2g", 0, 0, 0.3866], ["Nb", "1d", 0.5, 0.5, 0.5], ["Zn", "2h", 0.5, 0.5, 0.0957], ["Zn", "2h", 0.5, 0.5, 0.2885]], "relaxed_in": "r²SCAN", "starting_structure": "a calculated one from the Alexandria database"}, "values": {"mean_charges_e": {"Sc": 1.41, "Nb": -1.33, "Zn": -1.43}, "charges_of_unlike_sites_e": {"Sc1": 1.45, "Sc2": 1.44, "Sc3": 1.36}, "mean_basin_volumes_Å3": {"Sc": 12.3, "Nb": 30.4, "Zn": 24.3}}, "ground_state": {"method": "r²SCAN", "program": "our DFT code", "energy_above_hull_meV_per_atom": 61, "magnetic_order": "none"}, "run_times": {"this_property": ["Our DFT code, r²SCAN single point with Bader charges (10 atoms, 484 k-points): 28 s on 4 vCPUs (AMD EPYC)."]}}